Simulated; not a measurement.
{"subject": "Diffusion of one Ru adatom on monolayer 1T-HfSe₂", "series": ["Adatoms on monolayer 1T-HfSe₂, in which the adatom changes", "Ru adatoms on free-standing monolayers, in which the monolayer changes"], "substrate": "The cell has Hf₁₆Se₃₂ and one adatom, in 15.02 × 15.02 Å at 60°, and is 18.6 Å high. The sheet is free-standing, with no atom held, and its unstrained r²SCAN+rVV10 lattice constant is 3.755 Å. The clean slab was relaxed in each semilocal method, also from one random shake, which found nothing lower by over 0.02 eV.", "method": {"r²SCAN+rVV10": "Plane-wave PAW in the DFT code, with a cutoff of 450 eV (the middle of a smooth one), 2 × 2 k-points centred on Γ, Gaussian smearing of 0.01 eV extrapolated to zero, and a dipole correction. Spin is collinear, with a free moment. Each site and saddle is converged to 0.03 eV/Å on DFT's own forces, and each saddle's DFT curvature along its path is negative or nearly zero, unless a doubt says otherwise. Forces had an SCF tolerance of 1e-6 eV an atom, which is looser than the default. Each energy had the default, and the program's search for lower electronic states.", "rev-vdW-DF2": "Converged in the same way at its own lattice constant (-0.1%), with a cutoff of 420 eV. Its points began at r²SCAN+rVV10's, and it had no search of its own for other sites or paths.", "PBEsol": "Converged in the same way at its own lattice constant (-1.2%), with a cutoff of 420 eV. Its points began at r²SCAN+rVV10's, and it had no search of its own for other sites or paths.", "HSE06+D3(BJ)": "Single points on r²SCAN+rVV10's structures, at 420 eV, with the search for lower electronic states. D3 has its published weights, under which its coefficients can jump along a path, so the barriers are HSE06's without it. Only each route's highest saddle was repeated.", "search": "The learned potential PET-MAD-S v1.6.0 and then PET-OMat-S v1.0.0, corrected to this case's 63 r²SCAN+rVV10 points, proposed the structures. From 8 unlike places it found 3 sites and traced 5 paths between sites. Exchange with the surface's atoms isn't covered. Every energy here is DFT's, but which sites a saddle joins, and the stability of each point in other directions, rest on that corrected potential.", "left_out": "The energies have no zero-point or thermal part, and no spin–orbit coupling. The cell is neutral, and the surface has no defects but those named."}, "known_errors": ["Against 87 measured barriers on flat faces, mostly of metals, r²SCAN+rVV10's median error is 26% (0.08 eV), more often too high than too low, which misses our mark of 20%. Between cases that share an adatom or a substrate and differ by over 0.1 eV, it has the right order in 169 of 186 pairs, with a mean error of 47% of the mean difference. The measurements have errors too, and those of different laboratories sometimes differ severalfold. Only 9 of them aren't on metals (Ge(001), Si(001), TiO2(110), graphene), and there the median error is 31% (0.09 eV), or 26% in PBEsol.", "Against 26 measured adsorption energies of metal atoms, nearly all on metals, r²SCAN+rVV10's median error is 26% (0.53 eV; always guessing the measured median gives 15%), and it binds too strongly in 21. That misses our mark of 10%.", "A harder search from other starts, begun on another potential, was made for 10 random cases of this sort. It changed 1 of 8 barriers by over 0.03 eV (+0.03 eV), and 1 more had a value in only one of the searches. Rearranged structures are only met by chance, and it met one over 0.1 eV below the usual search's lowest in none of those cases. In one its lowest site was 0.4 eV (15%) higher.", "In 5 random cases on sheets, a wider cell changed barriers by a mean of 0.01 eV (2% of their mean size) and at most 0.02 eV, and adsorption energies by a mean of 0.03 eV (1% of their mean size) and at most 0.08 eV. In 1 case the larger cell gave no barrier."], "meanings": "An adsorption energy is from the clean slab and the free atom, and is negative where the atom binds. A barrier for hopping is the highest saddle on the lowest route that was found from the adatom's lowest site to a copy of it, less that site's energy. A structure counts as rearranged, and not as a site, if an atom of the slab has left its place, or if the adatom lies over 2 Å below where it would touch the slab from above (by covalent radii).", "doubts": ["Some of these results are doubtful; see the notes after them."], "energies_eV": {"barrier for hopping, in the easiest direction": {"r²SCAN+rVV10": 0.948, "rev-vdW-DF2": 0.569, "PBEsol": 0.609, "HSE06": 1.061}, "adsorption energy": {"r²SCAN+rVV10": -4.346, "rev-vdW-DF2": -4.765, "PBEsol": -5.517, "HSE06+D3(BJ)": -4.094}}, "agreement_between_methods": ["The barrier for hopping spans 0.492 eV among these 4 methods, or 62% of their mean size.", "The adsorption energy spans 1.423 eV among these 4 methods, or 30% of their mean size.", "They agree on the sign of each energy that more than one of them gives."], "rates_per_second": {"about": "At 25, 100, 250 and 400 °C, for crossing one copy of that saddle from the site that its barrier counts from, by transition-state theory with no tunnelling or recrossing. The prefactors haven't been checked against measurements, and an error of 0.1 eV in a barrier changes a rate 49-fold at 25 °C and 5.6-fold at 400 °C.", "hopping, in the easiest direction": {"prefactor": "6.2e12, 7.8e12, 1.1e13, 1.4e13 (assumed to be kT/h, so these rates may be tenfold off or more)", "r²SCAN+rVV10": "5.9e-4, 1.2e0, 8.0e3, 1.1e6", "rev-vdW-DF2": "1.5e3, 1.6e5, 3.6e7, 7.7e8", "PBEsol": "3.2e2, 4.6e4, 1.5e7, 3.9e8", "HSE06": "7.2e-6, 3.6e-2, 6.6e2, 1.6e5", "fastest_over_slowest": "2.1e8, 4.4e6, 5.5e4, 4.8e3"}}, "routes_in_r²SCAN+rVV10": {"barrier for hopping, in the easiest direction": "Routes of this height span the whole plane. On the corrected potential one of them has 1 move, of 3.8 Å, and advances by (-3.8, 0.0) Å."}, "sites_and_saddles_in_r²SCAN+rVV10": {"lowest site": {"place": "the site above a chalcogen of the lower plane", "nearest_neighbours_A": "3 Se at 2.43, 3 Hf at 2.88", "height_over_the_clean_slab's_outermost_atom_A": 0.58, "most_displaced_atom_of_the_slab": "Se, by 0.25 Å", "adatom's_Bader_charge_e": 0.0, "adatom's_Hirshfeld_moment_muB": 1.57, "cell's_moment_muB": 2.0, "highest_filled_and_lowest_empty_level_at_the_sampled_k_points_from_the_vacuum_eV": {"r²SCAN+rVV10": [-5.54, -4.73], "HSE06+D3(BJ)": [-5.76, -4.57]}, "atoms_around_the_adatom_A": "Ru 0.00 0.00 0.00; Se 0.00 2.39 -0.45; Se 2.07 -1.19 -0.45; Se -2.07 -1.19 -0.45; Hf 1.81 1.04 -1.98; Hf 0.00 -2.09 -1.98; Hf -1.81 1.04 -1.98; Se 0.00 0.00 -3.67"}, "saddle of the hop": {"energy_over_the_lowest_site_eV": 0.948, "nearest_neighbours_A": "1 Se at 2.38, 1 Se at 2.47, 1 Hf at 2.48, 1 Se at 2.56, 1 Hf at 2.72", "height_over_the_clean_slab's_outermost_atom_A": 0.1, "most_displaced_atom_of_the_slab": "Se, by 0.97 Å, with its neighbours 1 Ru at 2.38, 1 Hf at 2.62, 1 Hf at 2.75 Å", "adatom's_Bader_charge_e": -0.16, "adatom's_Hirshfeld_moment_muB": 0.0, "highest_filled_and_lowest_empty_level_at_the_sampled_k_points_from_the_vacuum_eV": {"r²SCAN+rVV10": [-5.68, -4.99], "HSE06+D3(BJ)": [-5.92, -4.69]}, "adatom's_rough_share_of_the_motion_along_the_path": 0.36, "atoms_around_the_adatom_A": "Ru 0.00 0.00 0.00; Se -1.05 2.08 0.50; Se 1.53 -1.94 -0.15; Hf 1.35 0.27 -2.06; Se -2.01 -1.58 0.05; Hf -2.20 0.58 -1.50; Hf -0.42 -2.72 -1.76; Se 3.02 1.36 -0.19; Se -0.63 -0.70 -3.48; Hf -0.54 3.71 -1.49"}}, "clean_surface": {"band_edges_on_a_Γ_centred_3x3_mesh_from_the_vacuum_eV": {"r²SCAN+rVV10": [-5.9, -4.94], "HSE06+D3(BJ)": [-6.1, -4.78]}, "the_same_at_the_k_points_of_the_adatom's_runs,_which_can_miss_the_edges": {"r²SCAN+rVV10": [-5.9, -4.95], "HSE06+D3(BJ)": [-6.1, -4.78]}}, "free_atom": {"moment_muB": {"r²SCAN+rVV10": 4.0, "rev-vdW-DF2": 4.0, "PBEsol": 4.0, "HSE06+D3(BJ)": 4.0}}, "notes_on_the_results": {"doubts": ["The search in r²SCAN+rVV10 ended with a site or path that DFT hadn't converged and that might change a barrier.", "In r²SCAN+rVV10 the routes are those of an earlier round of the search. The last round's corrected potential lost one of them, or put its site or top at a point that DFT hadn't converged, within 0.1 eV.", "In r²SCAN+rVV10, rev-vdW-DF2, PBEsol and HSE06+D3(BJ) the spin differs between a site and its saddle. The barrier assumes that it changes freely, and a crossing of the two states elsewhere on the path could lie higher."]}, "run_times": ["r²SCAN+rVV10 scan of a sheet's lattice constant in the DFT code (3 atoms): 20 s on 8 vCPUs (AMD EPYC).", "r²SCAN+rVV10 relaxation of a clean slab (48 atoms): 264 s on 16 vCPUs (AMD EPYC).", "search for sites and paths on the learned potential PET-MAD-S v1.6.0 (49 atoms): 136 s on 8 vCPUs (Intel Xeon).", "r²SCAN+rVV10 single points that steer the search in the DFT code, 6 runs (49 atoms): 14 to 22 s each on one H100.", "search for sites and paths on the learned potential PET-OMat-S v1.0.0, corrected to the DFT points so far, 8 runs (49 atoms): 163 to 645 s each on 8 vCPUs (AMD EPYC, Intel Xeon).", "r²SCAN+rVV10 points that settle a minimum, and its search for lower states, in the DFT code (49 atoms): 68 s on one H100.", "r²SCAN+rVV10 points that settle a saddle, and its search for lower states, in the DFT code, 7 runs (49 atoms): 54 to 258 s each on one H100.", "r²SCAN+rVV10 single point of a clean slab, with the search for lower states, in the DFT code (48 atoms): 236 s on 16 vCPUs (AMD EPYC).", "r²SCAN+rVV10 states of a free atom in the DFT code (1 atoms): 40 s on 8 vCPUs (AMD EPYC).", "r²SCAN+rVV10 single point of a clean slab, for its band edges, in the DFT code (48 atoms): 9 s on one H200.", "rev-vdW-DF2 scan of a sheet's lattice constant in the DFT code (3 atoms): 25 s on 8 vCPUs (AMD EPYC).", "rev-vdW-DF2 relaxation of a clean slab, 2 runs (48 atoms): 17 to 152 s each on 16 vCPUs (AMD EPYC).", "rev-vdW-DF2 single point of a clean slab, with the search for lower states, in the DFT code (48 atoms): 123 s on 16 vCPUs (AMD EPYC).", "rev-vdW-DF2 states of a free atom in the DFT code (1 atoms): 24 s on 8 vCPUs (AMD EPYC).", "rev-vdW-DF2 points that settle a minimum, and its search for lower states, in the DFT code (49 atoms): 28 s on one H100.", "rev-vdW-DF2 points that settle a saddle, and its search for lower states, in the DFT code (49 atoms): 49 s on one H100.", "PBEsol scan of a sheet's lattice constant in the DFT code (3 atoms): 18 s on 8 vCPUs (AMD EPYC).", "PBEsol relaxation of a clean slab, 2 runs (48 atoms): 10 to 121 s each on 16 vCPUs (AMD EPYC).", "PBEsol single point of a clean slab, with the search for lower states, in the DFT code (48 atoms): 105 s on 16 vCPUs (AMD EPYC).", "PBEsol states of a free atom in the DFT code (1 atoms): 14 s on 8 vCPUs (AMD EPYC).", "PBEsol points that settle a minimum, and its search for lower states, in the DFT code (49 atoms): 34 s on one H100.", "PBEsol points that settle a saddle, and its search for lower states, in the DFT code (49 atoms): 41 s on one H100.", "HSE06+D3(BJ) single point of a clean slab, with the search for lower states, in the DFT code (48 atoms): 45 s on one H200.", "HSE06+D3(BJ) states of a free atom in the DFT code (1 atoms): 29 s on 8 vCPUs (AMD EPYC).", "HSE06+D3(BJ) single point of a clean slab, for its band edges, in the DFT code (48 atoms): 15 s on one H200.", "HSE06+D3(BJ) single points, with the search for lower states, in the DFT code (49 atoms): 88 s on one H100."]}